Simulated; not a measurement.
{"formula": "CuAu2Sn4", "space_group": "C2/m", "property": "Bader charges", "method": {"name": "r²SCAN, with Bader's analysis of the density", "program": "our DFT code", "known_error": "In our tests on over 100 crystals, our DFT code's and VASP's mean charges of an element differed by 0.01 e in the median, and by about 0.3 e at most, in perchlorates, where our DFT code's match a calculation with all the electrons."}, "notes": ["Sites are numbered by element in the order of the structure's list, and are given only where an element's atoms differ by 0.05 e or more.", "A Bader charge is not an oxidation state: in a salt it's usually smaller, and in an alloy it also counts how the atoms share the space.", "Our own script averages the atoms' charges, and gives any maximum of the density on a bond between two like atoms of a non-metal or metalloid to those atoms.", "Electrons between the atoms, as in an electride, count as an atom's unless the density has a maximum there.", "The values leave out spin–orbit coupling.", "The remaining notes are on the crystal's structure and ground state.", "r²SCAN puts grey tin, the reference for Sn, about 0.1 eV per atom too far below white tin, the metal (against the real difference in Mehl et al., arXiv:2010.07168). So a metal's formation energy can be about 0.1 eV too high for each Sn atom, as our fit to measured intermetallics also finds, with a wide scatter. That changes its energy above the hull only where elemental Sn is a competing phase."], "structure": {"cell": {"a": 7.701, "b": 4.479, "c": 9.555, "beta": 105.47}, "sites": [["Cu", "2a", 0, 0, 0], ["Au", "4i", 0.0936, 0, 0.283], ["Sn", "4i", 0.203, 0, 0.6044], ["Sn", "4i", 0.3746, 0, 0.1217]], "relaxed_in": "r²SCAN", "starting_structure": "a calculated one from the Alexandria database"}, "values": {"mean_charges_e": {"Cu": -0.07, "Au": -0.91, "Sn": 0.47}, "charges_of_unlike_sites_e": {"Sn1": 0.55, "Sn2": 0.4}, "mean_basin_volumes_Å3": {"Cu": 14.6, "Au": 24.7, "Sn": 23.7}}, "ground_state": {"method": "r²SCAN", "program": "our DFT code", "energy_above_hull_meV_per_atom": 41, "magnetic_order": "none"}, "notes_on_the_results": {"notes": ["The remaining notes are on the crystal's structure and ground state.", "The crystal's structure is within 0.1 Å of space group R-3m.", "Another structure of this formula, one from Alexandria in space group C2/m, lies 25 meV per atom below the crystal."]}, "run_times": {"this_property": ["Our DFT code, r²SCAN single point with Bader charges (7 atoms, 576 k-points): 14 s on 16 vCPUs (AMD EPYC)."]}}